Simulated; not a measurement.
{"formula": "NaSr2AcTe4", "space_group": "P2/m", "property": "band gap", "method": {"name": "HSE06, without phonons or spin–orbit coupling, but for the values that name the coupling", "program": "dft", "known_error": "In our tests on 150 semiconductors to which it gave 1 to 4 eV, HSE06 missed the measured gap by 0.3 eV on average, and was up to about 1 eV too narrow in ionic ones."}, "notes": ["The change that spin–orbit coupling makes to the gap is from HSE06 made self-consistent with it.", "In our tests on 16 gaps under 4 eV, HSE06 with the coupling was 0.2 eV narrower than measured on average, and it can be 1 eV narrower in an ionic crystal."], "values": {"band_gap_eV": 1.83, "gap_type": "direct", "valence_top_at": "Γ", "conduction_bottom_at": "Γ", "least_direct_gap_eV": 1.83, "band_gap_with_spin_orbit_eV": 1.56, "least_direct_gap_with_spin_orbit_eV": 1.56}, "structure": {"cell": {"a": 8.074, "b": 4.73, "c": 8.135, "beta": 109.02}, "sites": [["Na", "1a", 0, 0, 0], ["Sr", "1f", 0, 0.5, 0.5], ["Sr", "1g", 0.5, 0, 0.5], ["Ac", "1e", 0.5, 0.5, 0], ["Te", "2m", 0.248, 0, 0.7527], ["Te", "2n", 0.2507, 0.5, 0.2491]], "relaxed_in": "r²SCAN+rVV10", "starting_structure": "a calculated one from the Alexandria database"}, "ground_state": {"method": "r²SCAN+rVV10", "program": "dft", "energy_above_hull_meV_per_atom": 19, "band_gap_eV": 1.49, "band_gap_with_spin_orbit_eV": 1.26, "magnetic_order": "none"}, "run_times": {"this_property": ["HSE06 single point with band energies (8 atoms, 54 k-points, bands at 5 k-points): 44 s on 32 vCPUs (Intel Xeon).", "HSE06 single point (8 atoms, 12 k-points): 13 s on 16 vCPUs (Intel Xeon).", "HSE06+SOC single point (8 atoms, 12 k-points): 5.5 min on 32 vCPUs (Intel Xeon).", "Together these used 3.4 vCPU-hours."]}}